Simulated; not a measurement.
{"formula": "Sr2AcCoO5", "space_group": "I4/mcm", "property": "effective masses", "method": {"name": "r²SCAN+U without spin–orbit coupling or phonons, as the bare bands' conductivity masses, averaged over each edge's carriers at 300 K", "program": "The DFT code and BoltzTraP2 26.3.1", "known_error": "We have no test on magnets or on bands as narrow as its electrons', whose masses depend strongly on the functional and the U, and whose real carriers often hop as small polarons."}, "notes": ["A carrier's mass is the harmonic mean over directions.", "The distance to the next band is the least at one k-point, among the states within 0.1 eV of the edge.", "The masses are averaged over magnetic domains.", "The moments are held in their order, which a real crystal may have lost at 300 K. Another order, even of nearly the same energy, can halve or double a heavy mass.", "Values are capped at 50 mₑ. A heavier mass is only rough, and the interpolation's noise can make it far too light.", "These masses can depend strongly on the U, and with the same U two codes differed by a quarter in one of our tests. Real carriers in such a crystal may hop as small polarons, which are left out.", "The remaining notes are on the crystal's structure and ground state.", "In our tests on oxides, the gap in r²SCAN with a U missed measured ones by 0.5 eV on average, and was about as often too wide as too narrow.", "r²SCAN+U can choose the wrong magnetic order, or give one to a crystal that really has none."], "caution": "Some of these results are doubtful; see the notes after them.", "values": {"electron_mass_mₑ": "over 50", "electron_masses_by_direction_mₑ": {"in the ab plane": "over 50", "along c": "over 50"}, "electron_density_of_states_mass_mₑ": 24, "effective_density_of_conduction_states_at_300_K_per_cm3": 2.9e+21, "distance_to_the_next_conduction_band_of_its_spin_eV": 0.0, "hole_mass_mₑ": 1.9, "hole_masses_by_direction_mₑ": {"in the ab plane": 1.6, "along c": 3.2}, "hole_density_of_states_mass_mₑ": 2.5, "effective_density_of_valence_states_at_300_K_per_cm3": 9.9e+19, "distance_to_the_next_valence_band_of_its_spin_eV": 0.04}, "structure": {"cell": {"a": 6.782, "c": 11.47}, "sites": [["Sr", "8h", 0.17, 0.67, 0], ["Co", "4b", 0, 0.5, 0.25], ["Ac", "4a", 0, 0, 0.25], ["O", "4c", 0, 0, 0], ["O", "16l", 0.1501, 0.6501, 0.3501]], "relaxed_in": "r²SCAN+U (U = 2.3 eV on Co)", "starting_structure": "a calculated one from the Alexandria database"}, "ground_state": {"method": "r²SCAN+U", "program": "dft", "energy_above_hull_meV_per_atom": 35, "magnetic_order": "antiferromagnetic"}, "notes_on_the_results": {"notes": ["Electrons: 67 mₑ in the ab plane and 150 along c, with a harmonic mean of 82. Their density-of-states mass, with all bands and valleys, is 24.0 mₑ. At the edge's own wavevector, the next band of its spin lies 0.01 eV higher. Among the states within 0.1 eV of the edge, that vertical distance falls to zero.", "The gap of these bands, 1.39 eV, is well under HSE06's, 2.70, but HSE06 can overstate the gaps of such compounds, so either may be the nearer.", "The magnetic cell is twice as large as the crystal's primitive cell. That folds the bands, so the next band can be the same one, brought from another wavevector."]}, "run_times": {"this_property": ["r²SCAN+U single point with band energies, 6 runs (36 atoms, 72 k-points, spin-polarised): from 76 s (bands at 14 k-points) to 7.7 min (bands at 320 k-points) on 16 vCPUs, summing to 27 min.", "BoltzTraP2, band interpolation and Boltzmann transport (36 atoms, 16 bands, 420 irreducible k-points): 17 s on 4 vCPUs (Intel Xeon).", "Together these used 7.2 vCPU-hours."]}}